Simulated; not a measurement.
{"formula": "Lu2Ta2O7Cl2", "space_group": "C2/m", "property": "spin–orbit splittings at the band edges", "method": {"name": "r²SCAN with spin–orbit coupling", "program": "dft", "known_error": "In our tests on 11 semiconductors with no atom heavier than tellurium, r²SCAN's split-off energies were typically 5% under the measured ones (in Carrier and Wei, arXiv:cond-mat/0403409), while its gaps are usually too narrow, and its spin splittings have had only one test against measurement (Sakano et al., arXiv:1205.3005)."}, "notes": ["The bands, and so the gap, were made self-consistent with spin–orbit coupling, with no atom moved.", "The crystal has an inversion, which with time reversal keeps every level twofold, so no band's spins are split.", "r²SCAN puts lutetium's filled 4f level too high, so it may form the valence top here or mix into it, where a real crystal's doesn't.", "Coordinates of k are in the reciprocal axes of the conventional cell.", "The remaining notes are on the crystal's structure and ground state.", "In a wide-gap oxide of Ti, V, Nb, Ta, Mo or W, the gap in r²SCAN is typically 0 to 15% below the measured edge of absorption, by our tests."], "values": {"r²SCAN_gap_without_the_coupling_eV": 3.59, "r²SCAN_gap_with_the_coupling_eV": 3.55, "valence_top_at": "near k = (0.58, 0, −0.5)", "conduction_bottom_at": "zone-boundary point k = (1, 0, 0)", "valence_spin_splitting_meV": 0, "valence_spin_splitting_coefficient_α_eV_Å": 0, "conduction_spin_splitting_meV": 0, "conduction_spin_splitting_coefficient_α_eV_Å": 0}, "structure": {"cell": {"a": 15.194, "b": 3.85, "c": 6.752, "beta": 114.56}, "sites": [["Lu", "4i", 0.3013, 0, 0.341], ["Ta", "4i", 0.0354, 0, 0.3046], ["O", "2a", 0, 0, 0], ["O", "4i", 0.0834, 0, 0.6611], ["O", "4i", 0.1811, 0, 0.4443], ["O", "4i", 0.4459, 0, 0.6457], ["Cl", "4i", 0.3184, 0, 0.9353]], "relaxed_in": "r²SCAN", "starting_structure": "a guess, made by putting other elements into another crystal's structure, and relaxing or resizing it with learned potentials"}, "ground_state": {"method": "r²SCAN", "program": "dft", "energy_above_hull_meV_per_atom": 27, "magnetic_order": "none"}, "notes_on_the_results": {"notes": ["Without the coupling, neither edge is a threefold level that lies clear of the other bands, so no split-off energy is given."]}, "run_times": {"this_property": ["r²SCAN+SOC single point with band energies (13 atoms, 48 k-points, with a search for the band edges over many further k-points): 19 s on 16 vCPUs (Intel Xeon)."]}}